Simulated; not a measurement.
{"material": "Ag(111) on SiC(110) (zinc blende structure)", "family": "metal films on covalent crystals", "design": {"metal": "Ag(111)", "substrate": "SiC(110)"}, "interface": "Ag(111) on SiC(110) (zinc blende structure)", "metal_structure": "fcc", "model": "A clean film on a clean face, at 0 K. It is strained to a common cell with at least six of its atoms to a layer, and never to a smaller one or a multiple of that, even where the two lattices match, so it usually meets the face at many different sites. The work of adhesion is the work to part them, or twice the metal's surface energy if that is less. The contact angle follows from it by the Young–Dupré equation.", "method": "r²SCAN+rVV10 with PAW at 450 eV, in the DFT code. The learned potential PET-MAD searched for the face's reconstruction and the film's placing, and DFT relaxed the lowest that it found, with the ceramic's lower half held and the film's outer layers rigid. There is no dipole correction. Each material's crystal and surface energy, and an insulator's band edges, were calculated once beforehand, and aren't among this design's timed runs.", "check_against_measurements": {"summary": "This method failed its check. The work of adhesion was compared with published wetting, mostly read at second hand. Nearly all is of liquid drops, whose works were divided by 0.78, the median ratio of the liquids' measured tensions to the calculated surface energies. On 27 pairs, changes were 0.65 J/m² off, where 0.45 was allowed and predicting none gives 0.61, and the values were 0.7 J/m² too high on average, perhaps because the measured faces were oxidised. Changes of metal on one crystal were 0.44 off, against 0.70, and changes of crystal 0.92, against 0.36. The angle was not scored, and the height and the barrier are unchecked. Only six of the listed crystals were compared, and no film of Sb, Bi or a compound.", "properties": {}}, "warnings": ["A barrier below about 1 eV may be no barrier at all, since r²SCAN's Fermi level stops near its own conduction edge, which lies up to 0.8 eV below HSE06's."], "work_of_adhesion_J_per_m2": 1.86, "work_to_part_J_per_m2": 1.86, "work_to_part_before_sides_relax_J_per_m2": 2.29, "work_to_part_by_PET_MAD_J_per_m2": 1.47, "given_back_as_sides_relax_J_per_m2": {"film": 0.08, "ceramic": 0.35}, "contact_angle_degrees": 60, "metal_surface_energy_J_per_m2": 1.24, "ceramic_surface_energy_mean_of_both_faces_J_per_m2": 3.4, "first_layer_above_highest_ceramic_atom_angstrom": 2.14, "first_layer_to_nearest_ceramic_atom": {"Ag–C": {"least_angstrom": 2.26, "mean_angstrom": 2.64, "film_atoms": 13, "film_atoms_near_the_least": 8, "near_means_within_angstrom": 0.35}, "Ag–Si": {"least_angstrom": 2.5, "mean_angstrom": 2.71, "film_atoms": 13, "film_atoms_near_the_least": 9, "near_means_within_angstrom": 0.35}}, "in_the_top_angstrom_of_a_cell_of_the_bare_face": "1 C and 1 Si", "area_angstrom2": 93.7, "film_principal_strains": [0.0161, -0.0134], "angle_as_laid_between_film_shortest_in_plane_bond_and_face_shortest_repeat_degrees": 6.7, "k_mesh": [4, 2, 1], "electron_barrier_with_HSE06_edges_eV": 0.65, "ceramic_HSE06_gap_on_its_mesh_eV": 2.22, "barrier_range_over_the_middle_atoms_eV": 0.16, "barrier_definition": "The bulk's HSE06 conduction edge, lined up on the electrostatic potential at the slab's middle atoms, less the slab's r²SCAN+rVV10 Fermi level. The range is the span of those atoms' line-ups. That span is between single sites of a thin, relaxed slab, and isn't the mean's error. In 173 test designs the innermost atoms alone moved the mean by at most about 0.25 eV.", "bulk_HSE06_and_r2SCAN_edges_seconds_on_16_CPUs": 9, "structure_relaxed_by_PET_MAD": {"cell_angstrom": [[-6.154, 4.352, 0.0], [-9.231, -8.703, 0.0], [0.0, 0.0, 27.98]], "elements": ["C", "C", "C", "C", "C", "C", "C", "Si", "Si", "Si", "Si", "Si", "Si", "Si", "C", "C", "C", "C", "C", "C", "C", "Si", "Si", "Si", "Si", "Si", "Si", "Si", "C", "C", "C", "C", "C", "C", "C", "Si", "Si", "Si", "Si", "Si", "Si", "Si", "C", "C", "C", "C", "C", "C", "C", "Si", "Si", "Si", "Si", "Si", "Si", "Si", "C", "C", "C", "C", "C", "C", "C", "Si", "Si", "Si", "Si", "Si", "Si", "Si", "C", "C", "C", "C", "C", "C", "C", "Si", "Si", "Si", "Si", "Si", "Si", "Si", "Ag", "Ag", "Ag", "Ag", "Ag", "Ag", "Ag", "Ag", "Ag", "Ag", "Ag", "Ag", "Ag", "Ag", "Ag", "Ag", "Ag", "Ag", "Ag", "Ag", "Ag", "Ag", "Ag", "Ag", "Ag", "Ag", "Ag", "Ag", "Ag", "Ag", "Ag", "Ag", "Ag", "Ag", "Ag", "Ag", "Ag", "Ag", "Ag", "Ag", "Ag", "Ag", "Ag", "Ag", "Ag", "Ag", "Ag", "Ag", "Ag", "Ag", "Ag", "Ag"], "positions_angstrom": [[-10.763, -1.049, 5.5], [-7.686, -1.049, 5.5], [-1.532, -1.049, 5.5], [-4.609, -1.049, 5.5], [-13.84, -5.4, 5.5], [-10.763, -5.4, 5.5], [-7.686, -5.4, 5.5], [-12.301, -4.551, 5.724], [-9.224, -4.551, 5.724], [-9.224, -0.199, 5.724], [-6.147, -4.551, 5.724], [-6.147, -0.199, 5.724], [-3.07, -0.199, 5.724], [-6.147, 4.153, 5.724], [-12.304, -3.229, 7.006], [-9.228, -3.229, 7.006], [-9.228, 1.123, 7.006], [-6.15, -3.229, 7.006], [-6.15, 1.123, 7.006], [-3.073, 1.123, 7.006], [-9.228, -7.581, 7.006], [-10.766, -2.166, 6.974], [-7.689, -2.166, 6.974], [-7.689, 2.186, 6.974], [-4.612, -2.166, 6.974], [-4.612, 2.186, 6.974], [-10.766, -6.517, 6.974], [-7.689, -6.517, 6.974], [-10.77, -1.088, 8.569], [-7.693, -1.088, 8.569], [-1.539, -1.088, 8.569], [-4.616, -1.088, 8.569], [-4.616, 3.264, 8.569], [-10.77, -5.44, 8.569], [-7.693, -5.44, 8.569], [-12.308, -4.352, 8.569], [-9.231, -4.352, 8.569], [-9.231, -0.0, 8.569], [-6.154, -4.352, 8.569], [-6.154, -0.0, 8.569], [-3.077, -0.0, 8.569], [0.0, 0.0, 8.569], [-12.306, -3.261, 10.106], [-9.225, -3.264, 10.105], [-9.23, 1.083, 10.106], [-6.149, -3.269, 10.105], [-6.156, 1.087, 10.106], [-3.08, 1.089, 10.105], [-9.233, -7.612, 10.107], [-10.765, -2.181, 10.097], [-7.686, -2.18, 10.1], [-7.693, 2.173, 10.102], [-4.612, -2.179, 10.102], [-4.618, 2.174, 10.099], [-10.772, -6.53, 10.095], [-7.692, -6.531, 10.097], [-10.76, -1.088, 11.656], [-7.687, -1.084, 11.654], [-1.546, -1.064, 11.643], [-4.618, -1.075, 11.649], [-13.853, -5.407, 11.637], [-10.767, -5.41, 11.635], [-7.681, -5.431, 11.652], [-12.313, -4.355, 11.66], [-9.223, -4.359, 11.657], [-9.221, -0.013, 11.667], [-6.142, -4.365, 11.66], [-6.153, -0.008, 11.671], [-3.085, -0.006, 11.671], [-9.243, -8.706, 11.67], [-12.299, -3.264, 13.18], [-9.212, -3.26, 13.168], [-9.222, 1.109, 13.13], [-6.135, -3.258, 13.143], [-6.161, 1.132, 13.118], [-3.093, 1.147, 13.111], [-9.241, -7.571, 13.134], [-10.761, -2.286, 13.081], [-7.672, -2.275, 13.09], [-7.697, 2.105, 13.092], [-4.604, -2.264, 13.092], [-4.632, 2.11, 13.081], [-10.786, -6.605, 13.07], [-7.698, -6.622, 13.094], [-19.886, -5.764, 15.46], [-22.702, -6.08, 15.507], [-15.848, -2.793, 15.421], [-18.695, -3.152, 15.388], [-21.563, -3.502, 15.362], [-18.277, -8.194, 15.301], [-11.908, 0.174, 15.192], [-14.775, -0.177, 15.028], [-17.646, -0.43, 14.989], [-14.282, -5.134, 15.242], [-17.077, -5.456, 15.38], [-10.129, -2.085, 15.511], [-12.983, -2.411, 15.494], [-18.354, -6.465, 17.767], [-21.198, -6.806, 17.785], [-14.35, -3.464, 17.767], [-17.186, -3.783, 17.766], [-20.026, -4.099, 17.77], [-22.875, -4.423, 17.766], [-10.339, -0.404, 17.726], [-13.177, -0.736, 17.689], [-16.005, -1.076, 17.618], [-18.822, -1.421, 17.649], [-15.507, -6.121, 17.726], [-14.812, 1.552, 17.789], [-11.504, -3.138, 17.778], [-16.832, -7.143, 20.127], [-19.672, -7.478, 20.127], [-12.808, -4.131, 20.127], [-15.648, -4.465, 20.127], [-18.489, -4.8, 20.127], [-21.329, -5.135, 20.127], [-8.784, -1.118, 20.127], [-11.624, -1.453, 20.127], [-14.465, -1.788, 20.127], [-17.305, -2.122, 20.127], [-20.145, -2.457, 20.127], [-13.281, 0.89, 20.127], [-16.122, 0.556, 20.127], [-19.83, -5.804, 22.48], [-22.67, -6.139, 22.48], [-15.806, -2.792, 22.48], [-18.646, -3.126, 22.48], [-21.487, -3.461, 22.48], [-18.173, -8.148, 22.48], [-11.782, 0.221, 22.48], [-14.622, -0.114, 22.48], [-17.463, -0.449, 22.48], [-14.149, -5.135, 22.48], [-16.99, -5.47, 22.48], [-10.125, -2.122, 22.48], [-12.966, -2.457, 22.48]]}, "structure_relaxed_by_DFT": {"cell_angstrom": [[-6.154, 4.352, 0.0], [-9.231, -8.703, 0.0], [0.0, 0.0, 27.98]], "elements": ["C", "C", "C", "C", "C", "C", "C", "Si", "Si", "Si", "Si", "Si", "Si", "Si", "C", "C", "C", "C", "C", "C", "C", "Si", "Si", "Si", "Si", "Si", "Si", "Si", "C", "C", "C", "C", "C", "C", "C", "Si", "Si", "Si", "Si", "Si", "Si", "Si", "C", "C", "C", "C", "C", "C", "C", "Si", "Si", "Si", "Si", "Si", "Si", "Si", "C", "C", "C", "C", "C", "C", "C", "Si", "Si", "Si", "Si", "Si", "Si", "Si", "C", "C", "C", "C", "C", "C", "C", "Si", "Si", "Si", "Si", "Si", "Si", "Si", "Ag", "Ag", "Ag", "Ag", "Ag", "Ag", "Ag", "Ag", "Ag", "Ag", "Ag", "Ag", "Ag", "Ag", "Ag", "Ag", "Ag", "Ag", "Ag", "Ag", "Ag", "Ag", "Ag", "Ag", "Ag", "Ag", "Ag", "Ag", "Ag", "Ag", "Ag", "Ag", "Ag", "Ag", "Ag", "Ag", "Ag", "Ag", "Ag", "Ag", "Ag", "Ag", "Ag", "Ag", "Ag", "Ag", "Ag", "Ag", "Ag", "Ag", "Ag", "Ag"], "positions_angstrom": [[-10.763, -1.049, 5.5], [-7.686, -1.049, 5.5], [-1.532, -1.049, 5.5], [-4.609, -1.049, 5.5], [-13.84, -5.4, 5.5], [-10.763, -5.4, 5.5], [-7.686, -5.4, 5.5], [-12.301, -4.551, 5.724], [-9.224, -4.551, 5.724], [-9.224, -0.199, 5.724], [-6.147, -4.551, 5.724], [-6.147, -0.199, 5.724], [-3.07, -0.199, 5.724], [-6.147, 4.153, 5.724], [-12.304, -3.229, 7.006], [-9.228, -3.229, 7.006], [-9.228, 1.123, 7.006], [-6.15, -3.229, 7.006], [-6.15, 1.123, 7.006], [-3.073, 1.123, 7.006], [-9.228, -7.581, 7.006], [-10.766, -2.166, 6.974], [-7.689, -2.166, 6.974], [-7.689, 2.186, 6.974], [-4.612, -2.166, 6.974], [-4.612, 2.186, 6.974], [-10.766, -6.517, 6.974], [-7.689, -6.517, 6.974], [-10.77, -1.088, 8.569], [-7.693, -1.088, 8.569], [-1.539, -1.088, 8.569], [-4.616, -1.088, 8.569], [-4.616, 3.264, 8.569], [-10.77, -5.44, 8.569], [-7.693, -5.44, 8.569], [-12.308, -4.352, 8.569], [-9.231, -4.352, 8.569], [-9.231, 0.0, 8.569], [-6.154, -4.352, 8.569], [-6.154, 0.0, 8.569], [-3.077, 0.0, 8.569], [0.0, 0.0, 8.569], [-12.313, -3.255, 10.101], [-9.233, -3.258, 10.1], [-9.235, 1.089, 10.097], [-6.157, -3.262, 10.099], [-6.159, 1.093, 10.096], [-3.083, 1.096, 10.097], [-9.237, -7.606, 10.1], [-10.773, -2.177, 10.097], [-7.695, -2.178, 10.096], [-7.697, 2.177, 10.1], [-4.618, -2.178, 10.098], [-4.621, 2.18, 10.1], [-10.776, -6.524, 10.098], [-7.698, -6.526, 10.098], [-10.775, -1.079, 11.645], [-7.701, -1.076, 11.638], [-1.552, -1.056, 11.631], [-4.626, -1.067, 11.632], [-13.86, -5.401, 11.631], [-10.778, -5.406, 11.63], [-7.696, -5.422, 11.642], [-12.324, -4.348, 11.659], [-9.239, -4.354, 11.654], [-9.237, -0.011, 11.653], [-6.159, -4.36, 11.654], [-6.163, -0.009, 11.652], [-3.092, -0.002, 11.656], [-9.25, -8.698, 11.664], [-12.32, -3.244, 13.156], [-9.234, -3.243, 13.147], [-9.237, 1.132, 13.089], [-6.154, -3.23, 13.117], [-6.171, 1.143, 13.072], [-3.102, 1.148, 13.078], [-9.258, -7.568, 13.121], [-10.788, -2.266, 13.083], [-7.699, -2.264, 13.074], [-7.706, 2.104, 13.077], [-4.62, -2.256, 13.073], [-4.64, 2.115, 13.084], [-10.803, -6.582, 13.09], [-7.723, -6.599, 13.097], [-19.843, -5.719, 15.42], [-22.646, -6.063, 15.47], [-15.805, -2.758, 15.399], [-18.678, -3.101, 15.354], [-21.539, -3.456, 15.314], [-18.235, -8.164, 15.256], [-11.854, 0.191, 15.156], [-14.709, -0.154, 15.022], [-17.562, -0.425, 15.007], [-14.229, -5.072, 15.186], [-17.037, -5.394, 15.327], [-10.071, -2.068, 15.47], [-12.914, -2.41, 15.442], [-18.33, -6.444, 17.679], [-21.167, -6.789, 17.706], [-14.321, -3.438, 17.693], [-17.168, -3.754, 17.7], [-20.011, -4.071, 17.701], [-22.857, -4.398, 17.69], [-10.318, -0.384, 17.655], [-13.158, -0.718, 17.608], [-15.986, -1.047, 17.574], [-18.807, -1.391, 17.589], [-15.489, -6.095, 17.638], [-14.775, 1.572, 17.713], [-11.468, -3.115, 17.702], [-16.842, -7.148, 20.002], [-19.682, -7.483, 20.002], [-12.818, -4.136, 20.002], [-15.658, -4.47, 20.002], [-18.498, -4.805, 20.002], [-21.339, -5.14, 20.002], [-8.794, -1.123, 20.002], [-11.634, -1.458, 20.002], [-14.475, -1.792, 20.002], [-17.315, -2.127, 20.002], [-20.155, -2.462, 20.002], [-13.291, 0.886, 20.002], [-16.131, 0.551, 20.002], [-19.84, -5.809, 22.355], [-22.68, -6.144, 22.355], [-15.816, -2.797, 22.355], [-18.656, -3.131, 22.355], [-21.497, -3.466, 22.355], [-18.183, -8.152, 22.355], [-11.792, 0.216, 22.355], [-14.632, -0.119, 22.355], [-17.473, -0.454, 22.355], [-14.159, -5.14, 22.355], [-16.999, -5.475, 22.355], [-10.135, -2.127, 22.355], [-12.976, -2.462, 22.355]]}, "run_times": ["search of a film's placings with PET-MAD (136 atoms): 104 s on 16 vCPUs (AMD EPYC).", "r²SCAN+rVV10 relaxation of a slab, 5 runs (52 to 136 atoms): 47 to 331 s each on 16 vCPUs (AMD EPYC, Intel Xeon).", "r²SCAN+rVV10 levels of a slab (136 atoms): 78 s on 16 vCPUs (AMD EPYC)."]}